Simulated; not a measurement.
{"formula": "Rh3CuGa2", "space_group": "P-3m1", "property": "electric field gradients and quadrupole couplings", "method": {"name": "r²SCAN", "program": "dft", "known_error": "In our tests on 74 crystals, 83 quadrupole couplings of various elements lay typically 10% from the measured ones, and within 25% four times in five, though small ones can be far off."}, "notes": ["The gradients are for atoms at rest. Vzz is the tensor's principal value of largest size. A coupling is the size of eQVzz/h, for the isotope's tabulated quadrupole moment Q (Stone, IAEA, INDC(NDS)-0833, 2021). A site's number counts its element's sites in the structure's order."], "caution": "Some of these results are doubtful; see the notes after them.", "structure": {"cell": {"a": 4.203, "c": 5.177}, "sites": [["Rh", "1a", 0, 0, 0], ["Rh", "2d", "1/3", "2/3", 0.3228], ["Cu", "1b", 0, 0, 0.5], ["Ga", "2d", "1/3", "2/3", 0.8158]], "relaxed_in": "r²SCAN", "starting_structure": "a guess, made by putting other elements into another crystal's structure, and relaxing or resizing it with learned potentials"}, "values": {"sites": {"Rh1": {"Vzz_1e21_V_per_m2": -2.63, "asymmetry": 0.0}, "Rh2": {"Vzz_1e21_V_per_m2": 2.32, "asymmetry": 0.0}, "Cu": {"Vzz_1e21_V_per_m2": -0.3, "asymmetry": 0.0, "Vzz_axis": "along c (towards a neighbouring Rh)", "isotope": "63Cu", "quadrupole_coupling_size_MHz": 1.59, "highest_NQR_line_MHz": 0.793}, "Ga": {"Vzz_1e21_V_per_m2": 1.25, "asymmetry": 0.0, "isotope": "69Ga", "quadrupole_coupling_size_MHz": 5.18, "highest_NQR_line_MHz": 2.59}}}, "ground_state": {"method": "r²SCAN", "program": "dft", "energy_above_hull_meV_per_atom": 0, "magnetic_order": "none"}, "notes_on_the_results": {"notes": ["At Cu, a coarser mesh of k-points changes the gradient by 8%.", "By Löwdin's projections, Cu's d orbitals hold 9.70 electrons, and dxy + dx²−y² − (dxz + dyz)/2 − dz² is +0.01, with z along the axis of Vzz. These counts move charge from anions to cations, so they compare only between sites with like neighbours, and to about 0.03 electron. A positive imbalance makes Vzz more positive, but uneven p orbitals, which aren't counted, often outweigh it.", "At Rh1, Rh2 and Ga, a coarser mesh of k-points may change the gradient by up to a quarter, or by 0.04 × 10²¹ V/m² where it is small."]}, "run_times": {"this_property": ["r²SCAN single point with electric field gradients (6 atoms, 5,808 k-points): 18 s on 16 vCPUs (AMD EPYC).", "r²SCAN single point with electric field gradients (6 atoms, 2,250 k-points): 23 s on 4 vCPUs (AMD EPYC).", "r²SCAN single point (6 atoms, 1,152 k-points): 23 s on 4 vCPUs (AMD EPYC).", "Together these used 7.9 vCPU-minutes."]}}